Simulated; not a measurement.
{"formula": "Sr6In3Al", "space_group": "P2_1/m", "property": "Bader charges", "method": {"name": "r²SCAN, with Bader's analysis of the density", "program": "our DFT code", "known_error": "In our tests on over 100 crystals, our DFT code's and VASP's mean charges of an element differed by 0.01 e in the median, and by about 0.3 e at most, in perchlorates, where our DFT code's match a calculation with all the electrons."}, "notes": ["Sites are numbered by element in the order of the structure's list, and are given only where an element's atoms differ by 0.05 e or more.", "A Bader charge is not an oxidation state: in a salt it's usually smaller, and in an alloy it also counts how the atoms share the space.", "Our own script averages the atoms' charges, and gives any maximum of the density on a bond between two like atoms of a non-metal or metalloid to those atoms.", "Electrons between the atoms, as in an electride, count as an atom's unless the density has a maximum there."], "structure": {"cell": {"a": 10.17, "b": 5.76, "c": 13.106, "beta": 111.5}, "sites": [["Sr", "2e", 0.0204, 0.25, 0.4129], ["Sr", "2e", 0.2623, 0.25, 0.9987], ["Sr", "2e", 0.3763, 0.25, 0.3488], ["Sr", "2e", 0.3741, 0.25, 0.6343], ["Sr", "2e", 0.6497, 0.25, 0.1718], ["Sr", "2e", 0.8438, 0.25, 0.8355], ["In", "2e", 0.0901, 0.25, 0.7195], ["In", "2e", 0.7415, 0.25, 0.5354], ["In", "2e", 0.9622, 0.25, 0.1298], ["Al", "2e", 0.5553, 0.25, 0.8915]], "relaxed_in": "r²SCAN", "starting_structure": "a calculated one from the Alexandria database"}, "values": {"mean_charges_e": {"Sr": 1.2, "In": -1.67, "Al": -2.16}, "charges_of_unlike_sites_e": {"Sr1": 1.23, "Sr2": 1.24, "Sr3": 1.14, "Sr4": 1.13, "Sr5": 1.21, "Sr6": 1.22, "In1": -1.3, "In2": -2.22, "In3": -1.5}, "mean_basin_volumes_Å3": {"Sr": 24.2, "In": 52.1, "Al": 55.2}}, "ground_state": {"method": "r²SCAN", "program": "our DFT code", "energy_above_hull_meV_per_atom": 68, "magnetic_order": "none"}, "run_times": {"this_property": ["Our DFT code, r²SCAN single point with Bader charges (20 atoms, 120 k-points): 45 s on 16 vCPUs (Intel Xeon)."]}}